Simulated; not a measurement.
{"formula": "Ag2VCl5", "space_group": "Imm2", "property": "effective masses", "method": {"name": "r²SCAN+U+rVV10 without spin–orbit coupling or phonons, as the bare bands' conductivity masses, averaged over each edge's carriers at 300 K", "program": "The DFT code and BoltzTraP2 26.3.1"}, "notes": ["A carrier's mass is the harmonic mean over directions.", "The distance to the next band is the least at one k-point, among the states within 0.1 eV of the edge.", "The masses are averaged over magnetic domains.", "The moments are held in their order, which a real crystal may have lost at 300 K. Another order, even of nearly the same energy, can halve or double a heavy mass.", "These masses can depend strongly on the U, and with the same U two codes differed by a quarter in one of our tests. Real carriers in such a crystal may hop as small polarons, which are left out.", "The remaining notes are on the crystal's structure and ground state.", "In our tests on five chlorides and bromides, the gap in r²SCAN with a U was up to 1.5 eV too narrow.", "r²SCAN+U+rVV10 can choose the wrong magnetic order, or give one to a crystal that really has none."], "caution": "Some of these results are doubtful; see the notes after them.", "values": {"electron_mass_mₑ": 15, "electron_masses_by_direction_mₑ": {"along c": 12, "along b": 12, "along a": 35}, "electron_density_of_states_mass_mₑ": 13, "effective_density_of_conduction_states_at_300_K_per_cm3": 1.1e+21, "distance_to_the_next_conduction_band_of_its_spin_eV": 1.09, "hole_mass_mₑ": 6.0, "hole_masses_by_direction_mₑ": {"along b": 3.8, "along a": 7.0, "along c": 11}, "hole_density_of_states_mass_mₑ": 8.3, "effective_density_of_valence_states_at_300_K_per_cm3": 6e+20, "distance_to_the_next_valence_band_of_its_spin_eV": 0.02}, "structure": {"cell": {"a": 4.914, "b": 9.604, "c": 8.053}, "sites": [["Ag", "4d", 0, 0.2739, 0], ["V", "2a", 0, 0, 0.3228], ["Cl", "2a", 0, 0, 0.0288], ["Cl", "2a", 0, 0, 0.6066], ["Cl", "2b", 0, 0.5, 0.808], ["Cl", "4d", 0, 0.2503, 0.3267]], "relaxed_in": "r²SCAN+U+rVV10 (U = 1 eV on V)", "starting_structure": "a calculated one from the Alexandria database"}, "ground_state": {"method": "r²SCAN+U+rVV10", "program": "dft", "energy_above_hull_meV_per_atom": 98, "magnetic_order": "antiferromagnetic"}, "notes_on_the_results": {"notes": ["The gap of these bands, 1.04 eV, is well under HSE06's, 2.36, but HSE06 can overstate the gaps of such compounds, so either may be the nearer.", "The magnetic cell is twice as large as the crystal's primitive cell. That folds the bands, so the next band can be the same one, brought from another wavevector.", "The remaining notes are on the crystal's structure and ground state.", "The crystal's relaxation moved far from the starting structure.", "The crystal's relaxation began in space group Cm with 8 atoms in the primitive cell, and ended within 0.03 Å of the higher symmetry of space group Imm2."], "on_the_method": {"known_error": "We have no test on magnets or on bands as narrow as its electrons' and holes', whose masses depend strongly on the functional and the U, and whose real carriers often hop as small polarons."}}, "run_times": {"this_property": ["r²SCAN+U+rVV10 single point with band energies, 5 runs (16 atoms, 128 k-points, spin-polarised): from 68 s (bands at 44 k-points) to 3.3 min (bands at 320 k-points) on 16 vCPUs (Intel Xeon), summing to 11 min.", "BoltzTraP2, band interpolation and Boltzmann transport (16 atoms, 10 bands, 408 irreducible k-points): 5 s on 4 vCPUs (Intel Xeon).", "Together these used 2.9 vCPU-hours."]}}